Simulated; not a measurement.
{"formula": "Au2SbTe", "space_group": "R-3m", "property": "Mössbauer parameters", "of": {"nucleus": "121Sb"}, "method": {"name": "r²SCAN", "program": "dft", "known_error": "In our tests its isomer shifts missed 16 measured ones by 0.5 mm/s on average, and its quadrupole couplings missed 83 measured ones of various elements, three of them Sb's, by 10% in the median."}, "notes": ["The parameters are for atoms at rest. Velocities are for the γ ray of 37.13 keV. The coupling is eQVzz, for the ground level's tabulated quadrupole moment Q of −543 mb (Stone, IAEA, INDC(NDS)-0833, 2021).", "The isomer shift is against InSb, from the density at the nucleus by a straight line that is fitted to the measured shifts of 16 sites. In our tests that line put InSb itself at +0.47 mm/s, and not at zero. How well it ranks similar crystals hasn't been tested.", "Spin–orbit coupling is left out, which can move the gradients at and beside Au, Sb and Te. In our tests it moved some heavy elements' by next to nothing, and Bi's in Bi₂Se₃ by over half."], "caution": "Some of these results are doubtful; see the notes after them.", "structure": {"cell": {"a": 4.065, "c": 19.79}, "sites": [["Au", "6c", 0, 0, 0.2523], ["Sb", "3a", 0, 0, 0], ["Te", "3b", 0, 0, 0.5]], "relaxed_in": "r²SCAN", "starting_structure": "a calculated one from the Alexandria database"}, "values": {"sites": {"Sb": {"isomer_shift_mm_per_s": -1.92, "quadrupole_coupling_mm_per_s": 1.34, "Vzz_1e21_V_per_m2": -3.05, "asymmetry": 0, "Vzz_axis": "along c"}}}, "ground_state": {"method": "r²SCAN", "program": "dft", "energy_above_hull_meV_per_atom": 76, "magnetic_order": "none"}, "notes_on_the_results": {"notes": ["At Sb, a coarser mesh of k-points changes the quadrupole coupling by 0.09 mm/s.", "By Löwdin's projections, Sb's valence shell holds 1.85 s and 3.36 p electrons, of which the p orbital along the axis of Vzz holds 1.13 electrons, and the two across it 1.11 each on average. These counts move charge from anions to cations, so they compare only between sites with like neighbours, and to about 0.03 electron. In our tests an imbalance of under 0.2 electron followed the gradient poorly. In a few test crystals an s electron was worth about −19 mm/s of shift, and a p electron +1."]}, "run_times": {"this_property": ["r²SCAN single point with electric field gradients (4 atoms, 10,976 k-points): 17 s on 16 vCPUs (AMD EPYC).", "r²SCAN single point with electric field gradients (4 atoms, 4,000 k-points): 19 s on 4 vCPUs (AMD EPYC).", "r²SCAN single point (4 atoms, 2,560 k-points): 25 s on 4 vCPUs (AMD EPYC).", "Together these used 7.5 vCPU-minutes."]}}